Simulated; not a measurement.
{"film": "amorphous InGaZnO₄ of low density (4.75 g/cm³)", "defect": "one H in an oxygen vacancy", "method": "Plane-wave PAW DFT in VASP 6.6.1, with the potentials In_d, Ga_d_GW, Zn, O and H, at 450 eV, in a periodic amorphous cell of about 72 metal atoms, made self-consistent at the one k-point (¼, ¼, ¼). Each run begins with a rough one in PBEsol, which in a charged cell gives a BRMIX warning, as it starts from neutral atoms. Every run is a single point at a structure that r²SCAN relaxed in our DFT code, in a cell that a learned potential had quenched. A defect's structure is a minimum from a search about one site. It needn't be the lowest there, nor its charge the stable one. The cell has one defect for about 100 O, and a uniform background cancels any charge. Its O are matched to the perfect film's by the least movement, which also names any vacant site, and a distance from the defect is from the nearest of that site and its H. r²SCAN and LAK are meta-GGAs, and HSE06 is a screened hybrid. A quadrupole coupling, as NMR sees it, is C_Q = eQV_zz/h, where V_zz is the largest principal value in size of the electric field gradient at the nucleus, with the atoms at rest and no spin. η is that tensor's asymmetry, from 0 to 1, and near 1 the sign of C_Q means little. Q is 2.85783 for ²H, −25.58 for ¹⁷O, 772 for ¹¹⁵In, 107 for ⁷¹Ga and 122 for ⁶⁷Zn, in mb (Pyykkö, Mol. Phys. 116, 1328, 2018), the last good to 8%. The cores are frozen, so their polarisation is left out. The atoms described are any H, any hydroxyl's O, the nearest metal to any H on metal and, where electrons are trapped, the nearby metal or pair of metals whose spheres gain most s electrons in r²SCAN. Beside an H, those must also match the metals that hold the electrons in our DFT code. If that leaves no O or no metal, the most changed one is added, which is that within 4 Å whose 1s level the defect moves most, up or down. In, Ga and Zn count as bonded to O within 2.65, 2.35 and 2.5 Å, and to H within 2.45, 2.2 and 2.25, and H to O within 1.3.", "film's_making": "The film is modelled by 8 cubic, periodic and stoichiometric cells of 168 atoms, with no surface and no hydrogen of their own. A learned potential cooled each from a melt, at 10 K/ps from 1,900 to 700 K, in a swollen box that it then released, which left it less dense, with wider voids. r²SCAN relaxed the cells to zero pressure, though a cube keeps a shear stress of about 1 GPa, and aged them: it put a vacancy (neutral, and +2) or a proton at each O, or a hydride beside each metal atom, relaxed, undid that and relaxed again, and kept any form that was over 0.04 eV lower with no O–O or metal–metal bond. A wider search can still find lower ones. A sputtered or ALD film isn't made so, and its structure may differ.", "known_errors": "Against PySCF's r²SCAN with all electrons in 11 small molecules, the gradients at In, Ga and Zn were on average 10 to 12% too small with the usual potentials, and 2 to 4% with semicore ones, which free the next s and p shells. With either they were about 4% too small at O, and 3% too large at H. In four cells of amorphous InGaZnO₄, semicore potentials raised In's by 10%, Ga's by 9% and Zn's by 4%. No value here is corrected for that. In five defects' cells with the usual potentials, a cutoff of 600 eV or four k-points moved an element's in r²SCAN by under 1% on average. No larger cell was tried, and no second code has repeated a film.", "lab_check": "Against seven measured couplings of Zn, Ga and O in crystalline oxides and hydroxides, r²SCAN's median miss was 20%, which misses our bar of 15%, LAK's 20% and HSE06's 18%. r²SCAN's were 20 to 26% too small at three Ga, 43% at the one Zn, and up to 17% too large at three O. With semicore potentials, which we tried afterwards, its median miss was 18%. We found none at In or H, or in a film.", "series": "Quadrupole couplings: single H atoms in oxygen vacancies in amorphous InGaZnO₄ of low density (4.75 g/cm³)", "cell": {"name": "cell 8, site 99, from a later search", "atoms_with_no_defect": "In24 Ga24 Zn24 O96", "side_Å": 13.98, "film's_density_g/cm³": 4.75}, "charge": "−1", "hydrogen_is": "H on metal", "metals_about_the_vacant_site_in_the_perfect_film": "In2GaZn", "atoms_within_4_Å_of_the_defect_or_described_below,_by_their_numbers_in_this_cell,_xyz_in_Å": "the vacant site: 0.66 0.72 -0.85; H 167: 0.00 0.00 0.00; Ga 42: -1.17 1.04 -0.07; In 16: 1.70 1.88 -0.14; O 78: -0.39 2.76 -0.29; In 6: 2.37 -0.43 -2.06; Zn 61: -0.99 -1.56 1.57; O 160: -2.06 0.41 1.47; O 131: 0.20 -1.29 -2.49; O 125: -0.11 -2.70 0.29; Zn 50: -0.34 0.30 -3.36; O 127: 0.74 -1.11 2.42; O 166: -2.14 0.68 -1.62; O 84: 1.18 2.04 1.93; O 132: 1.65 0.74 -3.77; Ga 47: -0.64 -2.67 -1.44; Ga 38: 1.00 0.60 3.01; O 144: 2.80 -1.80 -0.48; Zn 57: 1.94 2.62 -3.40; O 165: 4.21 0.52 -1.49; Ga 28: -0.36 4.21 -1.43; O 147: 1.16 4.10 -2.49; O 85: 3.54 3.11 0.01; O 101: -2.45 -2.61 -1.54; In 14: 1.88 -3.45 0.36; O 77: -1.24 1.68 -4.19", "about_this_form": ["In r²SCAN this form's highest filled level lies over the conduction edge or within 0.3 eV of it, so in a larger cell the band may take its electrons.", "The perfect film here is a lower form of the cell, to which the search for this defect led.", "Its H is bonded as at charge +1, and metals nearby trap the two further electrons. Except in Ga-rich films with no In, such forms nearly always lie over their site's form at +1 in HSE06, even with the Fermi level at the conduction edge."], "nuclei": [{"nucleus": "²H of atom 167", "is": "an H on metal", "neighbours_(and_how_many_O_each_metal_has)": "Ga at 1.57 Å (3 O); nearest O at 2.56 and 2.71 Å", "C_Q_MHz": {"r²SCAN": 0.067, "LAK": 0.069, "HSE06": 0.067}, "η": {"r²SCAN": 0.1, "LAK": 0.11, "HSE06": 0.11}}, {"nucleus": "¹⁷O of atom 165", "is": "the most changed O within 4 Å", "neighbours_(and_how_many_O_each_metal_has)": "Ga at 1.88 Å (4 O), In at 2.10 Å (5 O), In at 2.14 Å (5 O)", "from_the_defect_Å": 3.61, "in_the_perfect_film": "Ga at 1.86 Å (4 O), In at 2.13 Å (5 O), In at 2.16 Å (6 O)", "moved_from_there_Å": 0.73, "in_the_perfect_film_in_r²SCAN": {"C_Q_MHz": 4.51, "η": 0.68}, "C_Q_MHz": {"r²SCAN": 5.25, "LAK": 4.88, "HSE06": 5.51}, "η": {"r²SCAN": 0.64, "LAK": 0.65, "HSE06": 0.64}}, {"nucleus": "⁷¹Ga of atom 42", "is": "the nearest metal to an H on metal", "neighbours": "O at 1.86, 1.89 and 1.90 Å; H at 1.57 Å; nearest metal In at 3.00 Å", "from_the_defect_Å": 1.57, "in_the_perfect_film": "O at 1.83, 1.87, 1.88 and 1.88 Å; nearest metal In at 2.92 Å", "moved_from_there_Å": 0.2, "in_the_perfect_film_in_r²SCAN": {"C_Q_MHz": 12.9, "η": 0.65}, "C_Q_MHz": {"r²SCAN": -16.1, "LAK": -16.1, "HSE06": -16.4}, "η": {"r²SCAN": 0.59, "LAK": 0.58, "HSE06": 0.58}}, {"nucleus": "¹¹⁵In of atom 16", "is": "a metal with a share of the trapped electrons", "neighbours": "O at 2.14, 2.22 and 2.27 Å; nearest metal Ga at 3.00 Å", "from_the_defect_Å": 1.71, "in_the_perfect_film": "O at 2.10, 2.10, 2.11, 2.20 and 2.29 Å; nearest metal Ga at 2.92 Å", "moved_from_there_Å": 0.6, "s_electrons_gained_in_r²SCAN": 0.24, "in_the_perfect_film_in_r²SCAN": {"C_Q_MHz": 291, "η": 0.3}, "C_Q_MHz": {"r²SCAN": 310, "LAK": 310, "HSE06": 327}, "η": {"r²SCAN": 0.91, "LAK": 1.0, "HSE06": 0.94}}, {"nucleus": "¹¹⁵In of atom 6", "is": "a metal with a share of the trapped electrons", "neighbours": "O at 2.13, 2.14, 2.14, 2.19 and 2.38 Å; nearest metal Zn at 2.88 Å", "from_the_defect_Å": 2.39, "in_the_perfect_film": "O at 2.09, 2.16, 2.17, 2.20, 2.22 and 2.28 Å; nearest metal Zn at 2.85 Å", "moved_from_there_Å": 0.31, "s_electrons_gained_in_r²SCAN": 0.05, "in_the_perfect_film_in_r²SCAN": {"C_Q_MHz": 162, "η": 0.67}, "C_Q_MHz": {"r²SCAN": 171, "LAK": 168, "HSE06": 179}, "η": {"r²SCAN": 0.07, "LAK": 0.08, "HSE06": 0.07}}], "other_atoms_within_4_Å": {"columns": "the atom (and its neighbours), its distance from the defect in Å, C_Q in MHz in the perfect film in r²SCAN, the same here in r²SCAN, LAK and HSE06, and η here in r²SCAN", "rows": ["O 78 (InGa2) 2.35 -4.83 -5.76 -5.47 -5.95 0.64", "Zn 61 (4 O) 2.43 22.5 25.5 25.9 25.7 0.70", "O 160 (Ga2Zn) 2.56 5.18 4.09 3.86 4.21 0.59", "O 131 (InGaZn2) 2.64 -2.42 -2.79 -2.60 -2.89 0.56", "O 125 (InGaZn) 2.71 5.55 5.50 5.09 5.70 0.10", "Zn 50 (3 O, was 5 O) 2.73 -35.0 -44.8 -44.8 -47.1 0.93", "O 127 (Ga2Zn) 2.76 5.03 5.10 4.77 5.28 0.75", "O 166 (In2Ga, was In2GaZn) 2.77 3.05 3.40 3.16 3.61 0.64", "O 84 (InGaZn) 3.04 6.15 5.78 5.41 5.96 0.22", "O 132 (In2Zn2) 3.08 2.45 1.90 1.79 1.99 0.79", "Ga 47 (4 O) 3.10 16.5 19.0 18.9 19.8 0.50", "Ga 38 (4 O) 3.23 -19.8 -19.3 -19.2 -20.1 0.55", "O 144 (In3) 3.33 5.49 5.47 4.97 5.79 0.64", "Zn 57 (4 O) 3.42 -20.6 -29.3 -29.7 -30.7 0.64", "Ga 28 (4 O) 3.68 21.3 21.8 21.8 22.7 0.39", "O 147 (InGaZn) 3.79 4.53 4.74 4.43 4.95 0.87", "O 85 (InGaZn) 3.84 5.23 4.77 4.42 4.92 0.32", "O 101 (InGa2) 3.90 4.91 4.92 4.57 5.07 0.44", "In 14 (5 O) 3.94 -193 -200 -199 -213 0.13", "O 77 (In2Zn) 3.96 4.77 4.80 4.34 5.06 0.68"]}, "run_times": ["r²SCAN ground state, with core levels and field gradients, in VASP, 2 runs (168 atoms): 540 to 841 s each on 16 vCPUs (AMD EPYC, Intel Xeon).", "LAK ground state, with core levels and field gradients, in VASP (168 atoms): 851 s on 16 vCPUs (Intel Xeon).", "HSE06 ground state, with core levels and field gradients, in VASP (168 atoms): 3,745 s on 16 vCPUs (Intel Xeon)."]}